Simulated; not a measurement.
{"film": "amorphous InGaZnO₄ (cooled at 3 K/ps)", "defect": "an oxygen vacancy", "method": "Plane-wave PAW DFT in VASP 6.6.1, with the potentials In_d, Ga_d_GW, Zn, O and H, at 450 eV, in a periodic amorphous cell of about 72 metal atoms, made self-consistent at the one k-point (¼, ¼, ¼). Each run begins with a rough one in PBEsol, which in a charged cell gives a BRMIX warning, as it starts from neutral atoms. Every run is a single point at a structure that r²SCAN relaxed in our DFT code, in a cell that a learned potential had quenched. A defect's structure is a minimum from a search about one site. It needn't be the lowest there, nor its charge the stable one. The cell has one defect for about 100 O, and a uniform background cancels any charge. Its O are matched to the perfect film's by the least movement, which also names any vacant site, and a distance from the defect is from the nearest of that site and its H. r²SCAN and LAK are meta-GGAs, and HSE06 is a screened hybrid. A quadrupole coupling, as NMR sees it, is C_Q = eQV_zz/h, where V_zz is the largest principal value in size of the electric field gradient at the nucleus, with the atoms at rest and no spin. η is that tensor's asymmetry, from 0 to 1, and near 1 the sign of C_Q means little. Q is 2.85783 for ²H, −25.58 for ¹⁷O, 772 for ¹¹⁵In, 107 for ⁷¹Ga and 122 for ⁶⁷Zn, in mb (Pyykkö, Mol. Phys. 116, 1328, 2018), the last good to 8%. The cores are frozen, so their polarisation is left out. The atoms described are any H, any hydroxyl's O, the nearest metal to any H on metal and, where electrons are trapped, the nearby metal or pair of metals whose spheres gain most s electrons in r²SCAN. Beside an H, those must also match the metals that hold the electrons in our DFT code. If that leaves no O or no metal, the most changed one is added, which is that within 4 Å whose 1s level the defect moves most, up or down. In, Ga and Zn count as bonded to O within 2.65, 2.35 and 2.5 Å, and to H within 2.45, 2.2 and 2.25, and H to O within 1.3.", "film's_making": "The film is modelled by 8 cubic, periodic and stoichiometric cells of 168 atoms, with no surface and no hydrogen of their own. A learned potential cooled each from a melt, at 3 K/ps from 1,900 to 700 K, at no pressure. r²SCAN relaxed the cells to zero pressure, though a cube keeps a shear stress of about 1 GPa, and aged them: it put a vacancy (neutral, and +2) or a proton at each O, or a hydride beside each metal atom, relaxed, undid that and relaxed again, and kept any form that was over 0.04 eV lower with no O–O or metal–metal bond. A wider search can still find lower ones. A sputtered or ALD film isn't made so, and its structure may differ.", "known_errors": "Against PySCF's r²SCAN with all electrons in 11 small molecules, the gradients at In, Ga and Zn were on average 10 to 12% too small with the usual potentials, and 2 to 4% with semicore ones, which free the next s and p shells. With either they were about 4% too small at O, and 3% too large at H. In four cells of amorphous InGaZnO₄, semicore potentials raised In's by 10%, Ga's by 9% and Zn's by 4%. No value here is corrected for that. In five defects' cells with the usual potentials, a cutoff of 600 eV or four k-points moved an element's in r²SCAN by under 1% on average. No larger cell was tried, and no second code has repeated a film.", "lab_check": "Against seven measured couplings of Zn, Ga and O in crystalline oxides and hydroxides, r²SCAN's median miss was 20%, which misses our bar of 15%, LAK's 20% and HSE06's 18%. r²SCAN's were 20 to 26% too small at three Ga, 43% at the one Zn, and up to 17% too large at three O. With semicore potentials, which we tried afterwards, its median miss was 18%. We found none at In or H, or in a film.", "series": "Quadrupole couplings: oxygen vacancies in amorphous InGaZnO₄ (cooled at 3 K/ps)", "cell": {"name": "cell 2, site 90", "atoms_with_no_defect": "In24 Ga24 Zn24 O96", "side_Å": 12.95, "film's_density_g/cm³": 5.88}, "charge": "0", "metals_about_the_vacant_site_in_the_perfect_film": "Ga2Zn", "atoms_within_4_Å_of_the_defect_or_described_below,_by_their_numbers_in_this_cell,_xyz_in_Å": "the vacant site: 0.00 0.00 0.00; Ga 35: -1.11 -0.81 0.28; Zn 53: 0.53 0.20 -1.33; Ga 37: 1.39 0.82 1.33; O 79: 2.10 0.90 -0.33; O 76: -0.02 0.59 2.55; O 120: -2.48 0.15 1.15; O 116: -0.76 -2.09 1.73; O 134: 0.34 1.97 -2.20; O 136: -2.05 -2.15 -0.65; O 77: 2.34 -0.58 2.20; O 117: 1.31 -0.89 -2.89; O 103: 0.16 3.29 0.67; Zn 51: 0.29 -3.44 0.82; O 99: -1.87 -0.52 -3.04; Zn 57: -2.03 0.84 2.86; In 21: 0.63 -1.41 3.30; In 6: -0.85 3.44 -1.31; O 75: 2.19 2.32 2.25; O 135: 3.66 -1.36 -0.44; Ga 47: 3.26 1.87 -1.32; O 164: 1.62 -3.60 -0.63", "about_this_form": ["The perfect film here is a lower form of the cell, to which the search for this defect led."], "nuclei": [{"nucleus": "¹⁷O of atom 77", "is": "the most changed O within 4 Å", "neighbours_(and_how_many_O_each_metal_has)": "Ga at 1.90 Å (4 O), In at 2.20 Å (7 O), In at 2.21 Å (6 O), In at 2.57 Å (6 O)", "from_the_defect_Å": 3.27, "in_the_perfect_film": "Ga at 1.98 Å (5 O), In at 2.16 Å (4 O), In at 2.22 Å (6 O), In at 2.32 Å (6 O)", "moved_from_there_Å": 0.2, "in_the_perfect_film_in_r²SCAN": {"C_Q_MHz": -2.13, "η": 0.24}, "C_Q_MHz": {"r²SCAN": 1.46, "LAK": 1.38, "HSE06": 1.5}, "η": {"r²SCAN": 0.65, "LAK": 0.61, "HSE06": 0.76}}, {"nucleus": "⁷¹Ga of atom 35", "is": "a metal with a share of the trapped electrons", "neighbours": "O at 1.88, 1.88 and 1.97 Å; nearest metal Zn at 2.51 Å", "from_the_defect_Å": 1.41, "in_the_perfect_film": "O at 1.80, 1.83, 1.83 and 1.89 Å; nearest metal Zn at 2.97 Å", "moved_from_there_Å": 0.46, "s_electrons_gained_in_r²SCAN": 0.1, "in_the_perfect_film_in_r²SCAN": {"C_Q_MHz": 16.1, "η": 0.43}, "C_Q_MHz": {"r²SCAN": -22.6, "LAK": -24.1, "HSE06": -24.0}, "η": {"r²SCAN": 0.85, "LAK": 0.8, "HSE06": 0.83}}, {"nucleus": "⁶⁷Zn of atom 53", "is": "a metal with a share of the trapped electrons", "neighbours": "O at 1.98, 1.99 and 2.05 Å; nearest metal Ga at 2.51 Å", "from_the_defect_Å": 1.45, "in_the_perfect_film": "O at 1.91, 1.93, 1.94 and 2.02 Å; nearest metal Ga at 2.84 Å", "moved_from_there_Å": 0.56, "s_electrons_gained_in_r²SCAN": 0.05, "in_the_perfect_film_in_r²SCAN": {"C_Q_MHz": 18.8, "η": 0.61}, "C_Q_MHz": {"r²SCAN": -11.7, "LAK": -12.8, "HSE06": -13.2}, "η": {"r²SCAN": 0.6, "LAK": 0.55, "HSE06": 0.54}}], "other_atoms_within_4_Å": {"columns": "the atom (and its neighbours), its distance from the defect in Å, C_Q in MHz in the perfect film in r²SCAN, the same here in r²SCAN, LAK and HSE06, and η here in r²SCAN", "rows": ["Ga 37 (4 O, was 5 O) 2.10 22.3 -24.5 -24.8 -25.7 0.40", "O 79 (Ga2Zn) 2.31 -5.19 -6.19 -5.94 -6.36 0.83", "O 76 (InGaZn2) 2.62 2.21 -3.41 -3.34 -3.43 0.60", "O 120 (InGaZn) 2.74 5.52 5.39 4.96 5.61 0.04", "O 116 (InGaZn2) 2.82 1.04 1.82 1.74 1.79 0.92", "O 134 (In2Zn) 2.97 5.54 6.05 5.66 6.27 0.34", "O 136 (InGaZn) 3.04 3.45 3.36 3.05 3.55 0.52", "O 117 (GaZn3) 3.30 -2.30 -2.65 -2.53 -2.71 0.53", "O 103 (In2Ga) 3.36 3.90 3.66 3.42 3.84 0.31", "Zn 51 (4 O) 3.55 24.2 26.3 26.9 27.0 0.62", "O 99 (InGa2) 3.60 5.08 5.23 4.95 5.42 0.46", "Zn 57 (4 O) 3.61 26.3 26.6 27.1 27.2 0.81", "In 21 (7 O, was 6 O) 3.65 -149 -73 -71 -77 0.56", "In 6 (5 O) 3.78 120 -142 -139 -149 0.98", "O 75 (In2GaZn) 3.90 2.13 -2.49 -2.32 -2.67 0.68", "O 135 (InGaZn) 3.92 5.33 5.28 5.02 5.42 0.21", "Ga 47 (4 O) 3.98 -8.2 -8.6 -8.7 -9.1 0.63", "O 164 (In2Zn2, was InZn2) 4.00 2.11 -2.06 -1.93 -2.15 0.38"]}, "run_times": ["r²SCAN ground state, with core levels and field gradients, in VASP, 2 runs (167 to 168 atoms): 637 to 954 s each on 16 vCPUs (AMD EPYC, Intel Xeon).", "LAK ground state, with core levels and field gradients, in VASP (167 atoms): 656 s on 16 vCPUs (Intel Xeon).", "HSE06 ground state, with core levels and field gradients, in VASP (167 atoms): 3,027 s on 16 vCPUs (AMD EPYC)."]}